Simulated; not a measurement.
{"formula": "Co3TeO8", "space_group": "C2/m", "property": "magnetic ground state among collinear orders", "method": {"name": "r²SCAN+U+rVV10 (U = 2.3 eV on Co)", "program": "dft", "known_error": "On oxides and halides with a U in our tests, it told rightly whether a magnet has a net moment or is an antiferromagnet in 158 of 184, missed measured ordered moments by 0.3 μB on average, and gave an order to 10 of 11 that really have none. Its competing phases and elements may have used any of our builds. Put on one zero, their energies agreed within 0.13 meV per atom in nine of ten, but about one magnetic run in fifty ended in another state."}, "notes": ["The moments are spins alone, and a site's is that within a sphere whose radius is about 0.4 of its atom's shortest bond.", "A label such as Co1 counts that element's sites, in the structure's order.", "The values with spin–orbit coupling rest on a further run, with no atom moved and the spins started along c. All the others leave it out.", "In our tests on oxides, the gap in r²SCAN with a U missed measured ones by 0.5 eV on average, and was about as often too wide as too narrow."], "caution": "Some of these results are doubtful; see the notes after them.", "structure": {"cell": {"a": 9.924, "b": 5.778, "c": 5.553, "beta": 127.29}, "sites": [["Co", "2a", 0, 0, 0], ["Co", "4e", 0.25, 0.25, 0], ["Te", "2b", 0, 0.5, 0], ["O", "4i", 0.2303, 0, 0.199], ["O", "4i", 0.2575, 0, 0.7799], ["O", "8j", 0.0085, 0.2459, 0.7781]], "relaxed_in": "r²SCAN+U+rVV10 (U = 2.3 eV on Co)", "starting_structure": "a calculated one from the Materials Project"}, "values": {"magnetic_order": "antiferromagnetic", "kind_of_order_is_decided_in_this_method": true, "net_moment_μB_per_formula_unit": 0.0, "site_moments_μB": {"Co1": [0.86, -0.86], "O1": [0.07, -0.07], "O3": [0.03, -0.03]}, "with_spin_orbit": {"sizes_of_spin_moments_μB": {"Co": {"from": 0.02, "to": 0.85}}}, "without_it_on_the_same_k_points": {"sizes_of_spin_moments_μB": {"Co": {"from": 0.01, "to": 0.86}}}, "list_of_orders": [{"order": "the ground state's order (spins opposed in all of the Co1–Co1 pairs at 5.52 Å and all at 5.55 Å)", "energy_meV_per_magnetic_atom": -1.0}, {"order": "parallel spins", "energy_meV_per_magnetic_atom": 0}, {"order": "spins opposed in half of the Co1–Co1 pairs at 5.52 Å and all at 5.55 Å", "energy_meV_per_magnetic_atom": 14.7}, {"order": "spins opposed in half of the Co1–Co1 pairs at 5.52 Å and none at 5.55 Å", "energy_meV_per_magnetic_atom": 14.7}]}, "ground_state": {"method": "r²SCAN+U+rVV10", "program": "dft", "energy_above_hull_meV_per_atom": 141}, "notes_on_the_results": {"notes": ["By their coarse meshes of k-points, the list's energies can be several meV off.", "The crystal's structure is within 0.1 Å of space group R-3m.", "Another structure of this formula, one from the Materials Project in space group P6_3mc, lies 45 meV per atom below the crystal.", "Spins are opposed in all of the Co1–Co1 pairs at 5.52 Å and in all at 5.55 Å. The spins form alternating (001) layers, 4.4 Å apart.", "This is the lowest state found from 18 collinear starts. The list's distances and energies, per magnetic atom, are from rougher runs with fewer k-points, on one structure close to the final one. With the two compared states relaxed and with the full k-points, this state lies 1.0 meV per magnetic atom below parallel spins. The list leaves out further states. The atoms that count as magnetic here are 1/3 of the Co.", "The electrons with a U may settle in several states, and this is the lowest that a search found in this cell."]}}